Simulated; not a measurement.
{"formula": "Tl2SrNpF8", "space_group": "Pmmm", "property": "refractive index and optical absorption", "method": {"name": "r²SCAN by independent particles, moved to HSE06's gap, without excitons, local fields, phonons or spin–orbit coupling", "program": "dft", "known_error": "We have no test on magnets, and in our tests on 54 other crystals with direct gaps over 1.2 eV, it missed the refractive index measured below the gap by 3% on average."}, "notes": ["Spin–orbit coupling, which is left out, splits a partly filled f shell, and may change the gap and this spectrum markedly.", "The onsets share the error of HSE06's gap. We have no test on such magnets, and in our tests on four magnetic dioxides of actinides HSE06 missed the measured gap by 0.3 eV on average.", "Coordinates of k are in the reciprocal axes of the conventional cell.", "The remaining notes are on the crystal's structure and ground state.", "A partly filled 5f shell has several states in r²SCAN, and a calculation can end in one that is up to 0.1 eV per atom above the lowest, with another gap and another ranking of the magnetic orders.", "The ground state's moments on neptunium are the spins alone, without the orbital moments that spin–orbit coupling brings. The real moments on neptunium, and their order, may be quite different, or they may vanish.", "r²SCAN puts the filled 5f levels of neptunium too high and the empty ones too low, so the real gap may be much wider than r²SCAN's, as it was by 1.5 to 2 eV in our tests of three dioxides.", "r²SCAN can choose the wrong magnetic order, or give one to a crystal that really has none."], "caution": "Some of these results are doubtful; see the notes after them.", "structure": {"cell": {"a": 4.002, "b": 6.617, "c": 8.115}, "sites": [["Tl", "2q", 0, 0, 0.2383], ["Sr", "1f", 0.5, 0.5, 0], ["Np", "1h", 0.5, 0.5, 0.5], ["F", "2m", 0, 0.2788, 0], ["F", "2n", 0, 0.3149, 0.5], ["F", "4v", 0.5, 0.3031, 0.279]], "relaxed_in": "r²SCAN", "starting_structure": "a calculated one from the Alexandria database"}, "values": {"refractive_index_at_long_wavelengths": 1.66, "electronic_permittivity": 2.75, "refractive_index_at_589_nm": 1.68, "refractive_index_at_589_nm_by_polarisation": {"along a": 1.68, "along b": 1.67, "along c": 1.69}, "birefringence_at_long_wavelengths": 0.016, "birefringence_at_589_nm": 0.018, "abbe_number": 44, "onset_of_direct_absorption_at_1_per_μm_eV": 3.91, "onset_above_band_gap_eV": 0.45, "onset_of_direct_absorption_at_10_per_μm_eV": 6.61, "direct_absorption_at_589_nm_per_μm": 0, "efficiency_of_an_ideal_solar_cell_0.5_μm_thick_by_direct_absorption_percent": 0.4}, "ground_state": {"method": "r²SCAN", "program": "dft", "energy_above_hull_meV_per_atom": 23, "magnetic_order": "ferromagnetic", "kind_of_order_is_decided_in_this_method": false}, "notes_on_the_results": {"notes": ["Every transition is moved up by 1.96 eV, which makes the least direct gap 3.46 eV, as in HSE06. That is also its band gap.", "The transition across r²SCAN's least direct gap, at the zone-boundary point k = (0.5, 0.5, 0), is forbidden or nearly so: its Kane energy 2|p|²/m is under 0.01 eV. No transition at that point up to 3.0 eV higher has a mean Kane energy of 1 eV.", "Direct absorption that is under 1 per μm, but can still matter in a thick piece, begins at the least direct gap of 3.46 eV.", "Some polarisation reaches 1 per μm at 3.71 eV, but from 4.21 to 4.48 eV none does, and only at 4.66 eV do they all. By axis, it is first reached at 3.71 eV along a, 4.58 eV along b and 4.66 eV along c. In between, the strongest absorption falls back to 0.00 per μm, at 4.34 eV.", "Up to 10 eV, the mean ε₂, smoothed by 0.1 eV, has a peak of 0.20 at 4.8 eV.", "The shift exceeds the gap that it corrects, so the strength of the absorption near the edge is uncertain. Where that absorption is strong, the index is uncertain too, even at long wavelengths. In a magnet one shift for all transitions is crude, and those within an ion's own shell, which colour many such crystals, are missing. With Tl and Np, spin–orbit coupling could lower the edge by anything from almost nothing to about 1.2 eV, and no value from this spectrum is corrected for that. If p, d or f levels of Tl and Np form a band edge, spin–orbit coupling mixes them, which can brighten a weak or forbidden transition, though not one that parity forbids, and can shrink the spread between polarisations. r²SCAN misplaces the f levels of Np, so the transitions from or to them are unreliable.", "A weaker band lies below the main absorption, and the onset at 1 per μm may be either's.", "The remaining notes are on the crystal's structure and ground state.", "The magnetic order is undecided, since the lowest states are too close to rank with confidence."]}, "run_times": {"this_property": ["HSE06 single point with band energies, 2 runs (12 atoms, 32 k-points, bands at 1 k-point, spin-polarised): 50 to 80 s each on 16 vCPUs (AMD EPYC).", "PBEsol+U single point, 2 runs (12 atoms, 18 k-points, spin-polarised): 7 to 8 s each on 4 vCPUs.", "PBEsol+U search for the lowest filling of the orbitals (12 atoms, 18 k-points, spin-polarised, light settings): 28 s on 4 vCPUs (AMD EPYC).", "r²SCAN single point with independent-particle optics, 2 runs (12 atoms, 200 k-points, spin-polarised): 19 s (1 k-point for the optics, 34 empty bands) and 98 s (61 empty bands, k·p interpolation between the k-points) on 16 vCPUs (AMD EPYC).", "Together these used 69 vCPU-minutes."]}}